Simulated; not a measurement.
{"formula": "Ag3AlF6", "space_group": "C2/m", "property": "Bader charges", "method": {"name": "r²SCAN, with Bader's analysis of the density", "program": "our DFT code", "known_error": "In our tests on over 100 crystals, our DFT code's and VASP's mean charges of an element differed by 0.01 e in the median, and by about 0.3 e at most, in perchlorates, where our DFT code's match a calculation with all the electrons."}, "notes": ["A Bader charge is not an oxidation state: in a salt it's usually smaller, and in an alloy it also counts how the atoms share the space.", "Our own script averages the atoms' charges, and gives any maximum of the density on a bond between two like atoms of a non-metal or metalloid to those atoms.", "The remaining notes are on the crystal's structure and ground state.", "r²SCAN puts Cu's and Ag's filled d levels too high, so such a compound's gap is typically 1 to 2 eV too narrow, and can close."], "values": {"mean_charges_e": {"Ag": 0.78, "Al": 2.63, "F": -0.83}, "mean_basin_volumes_Å3": {"Ag": 17.6, "Al": 3.0, "F": 12.2}}, "structure": {"cell": {"a": 9.651, "b": 5.435, "c": 6.165, "beta": 127.23}, "sites": [["Ag", "2a", 0, 0, 0], ["Ag", "4i", 0.2996, 0, 0.8112], ["Al", "2d", 0, 0.5, 0.5], ["F", "4i", 0.287, 0, 0.4265], ["F", "8j", 0.0729, 0.2671, 0.7571]], "relaxed_in": "r²SCAN", "starting_structure": "a calculated one from the Open Quantum Materials Database"}, "ground_state": {"method": "r²SCAN", "program": "our DFT code", "energy_above_hull_meV_per_atom": 1, "magnetic_order": "none"}, "run_times": {"this_property": ["Our DFT code, r²SCAN single point with Bader charges (10 atoms, 294 k-points): 15 s on 4 vCPUs (AMD EPYC)."]}}